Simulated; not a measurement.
{"formula": "Rb5O2Cl", "space_group": "I4/mcm", "property": "orbital make-up of the electronic states", "method": {"name": "r²SCAN+rVV10, with Löwdin's projections of the states", "program": "our DFT code", "known_error": "In our tests on 61 crystals, our DFT code and VASP agreed within 0.05 eV on a centre and 1 point on a share nine times in ten, but another choice of orbitals often changes a share by 10 to 60% of itself, and typically moves a centre by 0.1 eV, or by 0.3 for an early metal's d and 0.7 for a metal's p."}, "notes": ["Our DFT code projects the states on free atoms' orbitals, made orthogonal by Löwdin's method, and our own script averages over energy, so counts and shares are approximate.", "A shell's centre is the mean energy of the middle 80% of its filled states, over all its element's atoms, and its marks are the means around their 10% and 90% points. Its count includes its share of the bonds, so a formally empty shell has one too.", "What a shell has below the lowest energy that is counted, as in the 2s bands of N, O and F, is left out, so its count can be short.", "Energies are from the valence-band top, and states are counted down to −12 eV, or −17 for Rb 4p. A shell may have gaps between its marks, so its centre is a mean and needn't be a level. Weight in a distant band can pull a mark far out, and the centre too.", "The shares of the highest filled and the lowest empty state are means over any states that are degenerate with them. Those within 0.3 eV can differ, since a flatter band nearby can outweigh that state.", "These states are calculated without spin–orbit coupling, which would split Rb 4p.", "The remaining notes are on the crystal's structure and ground state.", "The gap in r²SCAN+rVV10 is typically 20 to 30% too narrow, by our tests."], "caution": "Some of these results are doubtful; see the notes after them.", "structure": {"cell": {"a": 7.873, "c": 13.577}, "sites": [["Rb", "4c", 0, 0, 0], ["Rb", "16l", 0.147, 0.647, 0.1199], ["O", "8h", 0.3374, 0.8374, 0], ["Cl", "4a", 0, 0, 0.25]], "relaxed_in": "r²SCAN+rVV10", "starting_structure": "a calculated one, made by putting other elements into a structure from the Materials Project or the Crystallography Open Database and relaxing it with the learned potential PET-OMat"}, "values": {"filled_shells": {"Rb 4p": {"electrons_per_atom": 6.0, "centre_eV": -11.3, "lower_mark_eV": -11.9, "upper_mark_eV": -10.7}, "O 2p": {"electrons_per_atom": 5.4, "centre_eV": -0.35, "lower_mark_eV": -0.6, "upper_mark_eV": -0.1}, "Cl 3p": {"electrons_per_atom": 5.8, "centre_eV": -4.28, "lower_mark_eV": -4.4, "upper_mark_eV": -4.2}}, "shares_within_0.3_eV_of_the_valence_band_top_percent": {"O 2p": 92, "the rest": 8}, "shares_within_0.3_eV_of_the_conduction_band_bottom_percent": {"O 2p": 4, "Cl 3p": 1, "the rest": 95}, "shares_of_the_highest_filled_state_percent": {"O 2p": 92, "the rest": 8}, "shares_of_the_lowest_empty_state_percent": {"the rest": 100}}, "ground_state": {"method": "r²SCAN+rVV10", "program": "our DFT code", "energy_above_hull_meV_per_atom": 13, "magnetic_order": "none"}, "notes_on_the_results": {"notes": ["The highest energy at which Rb 4p holds most of the states is −10.60 eV, and the next band begins 6.10 eV above that.", "The rest of the states lies in shells that aren't named, such as most elements' outer s, or in no orbital, as between the atoms. At the conduction-band bottom it is so large that the named shells are a poor description. Most metals' empty p shells aren't projected on, so their neighbours' counts and shares take in part of that weight."]}, "run_times": {"this_property": ["Our DFT code, r²SCAN+rVV10 single point with density of states (16 atoms, 4×4×4 k-mesh, 8×8×8 k-mesh for the density of states): 25 s on 16 vCPUs (Intel Xeon)."]}}